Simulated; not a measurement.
{"formula": "Y2WRu5B2", "space_group": "P4/mbm", "property": "Bader charges", "method": {"name": "r²SCAN, with Bader's analysis of the density", "program": "our DFT code", "known_error": "In our tests on over 100 crystals, our DFT code's and VASP's mean charges of an element differed by 0.01 e in the median, and by about 0.3 e at most, in perchlorates, where our DFT code's match a calculation with all the electrons."}, "notes": ["Sites are numbered by element in the order of the structure's list, and are given only where an element's atoms differ by 0.05 e or more.", "A Bader charge is not an oxidation state: in a salt it's usually smaller, and in an alloy it also counts how the atoms share the space.", "Our own script averages the atoms' charges, and gives any maximum of the density on a bond between two like atoms of a non-metal or metalloid to those atoms.", "Electrons between the atoms, as in an electride, count as an atom's unless the density has a maximum there.", "The values leave out spin–orbit coupling."], "values": {"mean_charges_e": {"Y": 1.62, "W": 0.62, "Ru": -0.61, "B": -0.4}, "charges_of_unlike_sites_e": {"Ru1": -0.46, "Ru2": -0.65}, "mean_basin_volumes_Å3": {"Y": 12.7, "W": 15.3, "Ru": 16.9, "B": 8.4}}, "structure": {"cell": {"a": 9.588, "c": 3.089}, "sites": [["Y", "4g", 0.1753, 0.6753, 0], ["W", "2a", 0, 0, 0], ["Ru", "2c", 0, 0.5, 0.5], ["Ru", "8j", 0.0695, 0.2154, 0.5], ["B", "4g", 0.3801, 0.8801, 0]], "relaxed_in": "r²SCAN", "starting_structure": "a calculated one from the Alexandria database"}, "ground_state": {"method": "r²SCAN", "program": "our DFT code", "energy_above_hull_meV_per_atom": 0, "magnetic_order": "none"}, "run_times": {"this_property": ["Our DFT code, r²SCAN single point with Bader charges (20 atoms, 324 k-points): 27 s on 16 vCPUs (AMD EPYC)."]}}